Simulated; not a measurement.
{"subject": "A step of wet etching: the Si–N bond of Si(OH)₃–NH₂, attacked in water by F⁻, with 1 further water molecule", "context": "The cluster is a free molecule that stands for one site of silicon nitride, with no lattice to hold it. The etchant is met in ammonium fluoride and buffered HF. Clusters and etchants are crossed systematically, so this needn't be a workable etch, and one step's rate isn't a film's etch rate.", "cluster_smiles": "O[Si:1](O)(O)[NH2:2]", "etchant_smiles": "[F-:3]", "numbered_atoms": "1 is the centre, 2 leaves it, and 3 or an atom like it attacks. Protons on N, O, S and halogens are free to move, so the names are of the starting forms.", "total_charge": -1, "method": {"search": "A learned potential (OrbMol-v2), with a correction for the solvent that we fitted to DFT, searched at random for the complexes, intermediates and saddles, with protons passing directly or by way of the other molecules. It kept only paths on which the named etchant breaks the named bond, though a water may bind the centre too, and which leave the cluster's other bonds whole. So an attack by another of the molecules, on another bond or on a capping group may be faster. Most of that search ran on a quicker network that we taught to copy the potential, which then refined the lowest. All structures are closed shells, so no path by way of radicals, or of the solid's own electrons and holes, was searched.", "structures_and_vibrations": "B3LYP-D4 in PySCF, in a C-PCM continuum of water with SMD's radii (but at least 2 Å for metals), then converged the lowest candidates, followed each saddle downhill to both its ends by relaxations in short steps, and gave the vibrations, by differences of its forces. Its basis is def2-SVP on H to F, and def2-TZVP on heavier atoms without the main groups' f functions, with diffuse functions on N, chalcogens and halogens. Every structure, vibration and energy here is from DFT or beyond. ", "energies": "Final energies are single points by PySCF, in the def2-TZVPD basis with density fitting, in SMD's continuum of water at 25 °C, with SMD18's radii for Br and I and at least 2 Å for each metal. Elements past Kr have def2's scalar-relativistic core potentials, and there is no other relativity, no spin–orbit coupling and no counterpoise correction. The second continuum is C-PCM, with 1.2 times the van der Waals radii (1.32 Å for H, and at least 2.4 Å for metals) and no surface tensions. The values in a vacuum are on the same structures. There most ions with two or more negative charges don't bind their last electrons, which only the basis holds in. CCSD(T) is a composite estimate of its basis limit in a vacuum, with ωB97M-V's solvation energy added: Hartree–Fock in quadruple zeta, MP2's correlation extrapolated from triple and quadruple zeta (both by PySCF), and Psi4's DLPNO-CCSD(T) less its local MP2 in triple zeta, with its normal cut-offs, but for a tight one on pairs and looser ones on triples. The bases are jun-cc-pV(n+d)Z for H, B to F and Al to Cl, cc-pwCVnZ for the d block, and aug-cc-pwCVnZ less its highest diffuse shell for the heavier p block, with core potentials from Cu on. The d block's outer cores and the heavier p block's d shells are correlated, and other cores are frozen. On 14 small reactions of ours, the local approximation was 0.014 eV (0.6% of their mean size) from canonical CCSD(T) on average, and at most 0.04 eV (3%), and bound every complex a little too weakly. ωB97M-V was repeated in def2-QZVPPD, as a check of the basis. Psi4 repeated ωB97M-V as a second code, with PCMSolver's IEF-PCM on the same spheres, in the median of five tilings. It began from PySCF's orbitals in a small basis, and took from PySCF SMD's surface tensions and any core potentials' integrals.", "charges_and_bond_orders": "Charges, Wiberg's bond orders (both in intrinsic atomic orbitals) and frontier levels are ωB97M-V's in SMD. Atoms are numbered by their lines in that point's own structure, and angles are in degrees.", "free_energies": "A free energy adds to each method's energy the zero-point and thermal terms of a rigid rotor and harmonic oscillator, with Grimme's free-rotor entropy for soft modes, at 1 mol/L. Each state is the lowest arrangement that was found for it, with no symmetry number or entropy of conformers, so values are for one bond. Changes of conformer and of hydrogen bonds, the moves of protons away from an intermediate's centre or within the reactants' and products' complexes, and a metal's uptake of water are all taken to be fast.", "barriers_and_rates": "The barrier is the largest rise in free energy along the path, from the separate reactants, their complex, or any intermediate that is reached before that rise's top. B3LYP-D4, with estimated thermal terms, judges which minima off the path are so reached. But where such a minimum seemed deep enough to raise the barrier, and its way in lay within about 30 kJ/mol of that top, ωB97M-V at 25 °C settles it for all methods. Every method's barrier is along the path that is lowest by ωB97M-V, which needn't be its own lowest. Rates are Eyring's, with no tunnelling or recrossing. The continuum is that of pure water at 25 °C at every temperature, which is a rough stand-in for a hot or concentrated bath, and its own entropy is counted in the energy. Bringing molecules together costs a gas's entropy here, so a barrier from the separate reactants probably grows too fast with temperature, by roughly 15 kJ/mol in 100 K, and these rates give no reliable activation energy."}, "known_errors": "These calculations missed their check against measurements, in every method. On 31 measured rates of molecules in water, ωB97M-V's barriers are 13 kJ/mol (17%) off on average, which is over a hundredfold in rate. It orders 49 of 53 clearly different pairs of molecules' rates rightly, but its differences are about as far off as the measured ones are large. Against 19 etch rates of Si, Ge and their compounds, each taken as one site's barrier, it's 27 kJ/mol (30%) off, and orders only 16 of 21 clear pairs rightly, so it doesn't predict selectivities. Its 22 activation energies are 30 kJ/mol (51%) too low on average. No molecule tested an oxidation, fluoride's attack on Si, or any bond of Si or Ge but Si–O, and nothing tested HfO₂, ZrO₂, a low-k film or any III–V compound but AlN. For Si–N bonds, ωB97M-V's barriers are 38 kJ/mol (40%) too low on average against six etch rates of silicon nitride, and they wrongly make it faster than silica in dilute HF. The continuum alone hydrates a small ion too weakly, so with few waters the separate reactants lie too high, by tens of kJ/mol where there are none, and the levels above them are too low. The barrier can still be much higher, with so little water to carry a proton or hydrate the group that leaves. In our own tests, three new searches in place of the one, with an earlier and less thorough way of following them up, moved 102 barriers by 4 kJ/mol (6%) on average, 13 of them by over 10, and by at most 26. Converging and vibrating the structures again in a triple-zeta basis on every atom moved 21 smaller cases' barriers by 1.2 kJ/mol (1.4%) on average, and by at most 4. The forces leave out the grid's response. Adding it, on a finer grid, moved 34 structures' free energies by 0.3 kJ/mol on average (0.4% of a typical barrier), and by at most 3.", "separate_reactants": {"about": "The zero of every level is the cluster alone at 1 mol/L, and the etchant together with its waters at 1 mol/L, each in the continuum.", "cluster": {"centre": "Si2", "centre's_charge": 1.91, "centre's_neighbours": [{"atoms": "Si2–N1", "group": "NH₂, which leaves", "length_ang": 1.694, "bond_order": 0.83, "charge": -1.07, "hydrogen_bonds_accepted": 0}, {"atoms": "Si2–O3", "group": "OH", "length_ang": 1.649, "bond_order": 0.73, "charge": -0.92, "hydrogen_bonds_accepted": 0, "angle_from_the_leaving_atom": 118}, {"atoms": "Si2–O4", "group": "OH", "length_ang": 1.646, "bond_order": 0.74, "charge": -0.92, "hydrogen_bonds_accepted": 0, "angle_from_the_leaving_atom": 104}, {"atoms": "Si2–O5", "group": "OH", "length_ang": 1.644, "bond_order": 0.73, "charge": -0.92, "hydrogen_bonds_accepted": 0, "angle_from_the_leaving_atom": 111}], "highest_filled_eV": -10.012, "lowest_empty_eV": 0.642}, "etchant_with_its_waters": {"molecules": "F⁻ + H₂O", "highest_filled_eV": -10.599}}, "mechanism": "associative: the centre takes a new group, and the bond breaks afterwards", "lowest_path_found": [{"point": "the reactants' complex", "molecules": "SiH₅NO₃ + F⁻ + H₂O", "free_energy_at_25_C_kJ_per_mol": {"ωB97M-V": -9.3, "PBE0-D3(BJ)": -13.1, "r²SCAN-D4": -17.7, "LC-ωPBE-D3(BJ)": -5.5, "CCSD(T)": -9.9, "ωB97M-V in C-PCM": -12.3}, "energy_without_thermal_terms_by_ωB97M-V_kJ_per_mol": -59.3, "centre": "Si2", "centre's_charge": 1.89, "centre's_neighbours": [{"atoms": "Si2–N5", "group": "NH₂, which leaves", "length_ang": 1.703, "bond_order": 0.81, "charge": -1.07, "hydrogen_bonds_accepted": 0}, {"atoms": "Si2–O1", "group": "OH", "length_ang": 1.66, "bond_order": 0.7, "charge": -0.93, "hydrogen_bonds_accepted": 0, "angle_from_the_leaving_atom": 108}, {"atoms": "Si2–O3", "group": "OH", "length_ang": 1.644, "bond_order": 0.74, "charge": -0.96, "hydrogen_bonds_accepted": 0, "angle_from_the_leaving_atom": 113}, {"atoms": "Si2–O4", "group": "OH", "length_ang": 1.63, "bond_order": 0.79, "charge": -0.98, "hydrogen_bonds_accepted": 0, "angle_from_the_leaving_atom": 107}]}, {"point": "saddle 1", "what": "Between the two ends of its descents, Si2–F6 forms.", "unstable_mode_per_cm": "172i", "that_mode_mostly_changes": ["Si2–F6"], "free_energy_at_25_C_kJ_per_mol": {"ωB97M-V": 8.1, "PBE0-D3(BJ)": 14.6, "r²SCAN-D4": 6.2, "LC-ωPBE-D3(BJ)": 16.4, "CCSD(T)": 9.0, "ωB97M-V in C-PCM": 11.6}, "energy_without_thermal_terms_by_ωB97M-V_kJ_per_mol": -37.4, "centre": "Si2", "centre's_charge": 1.87, "centre's_neighbours": [{"atoms": "Si2–N5", "group": "NH₂, which leaves", "length_ang": 1.707, "bond_order": 0.81, "charge": -1.06, "hydrogen_bonds_accepted": 0}, {"atoms": "Si2–O1", "group": "OH", "length_ang": 1.678, "bond_order": 0.67, "charge": -0.95, "hydrogen_bonds_accepted": 0, "angle_from_the_leaving_atom": 99}, {"atoms": "Si2–O3", "group": "OH", "length_ang": 1.668, "bond_order": 0.7, "charge": -0.94, "hydrogen_bonds_accepted": 0, "angle_from_the_leaving_atom": 121}, {"atoms": "Si2–O4", "group": "OH", "length_ang": 1.666, "bond_order": 0.7, "charge": -0.94, "hydrogen_bonds_accepted": 0, "angle_from_the_leaving_atom": 118}, {"atoms": "Si2–F6", "group": "F", "length_ang": 2.3, "bond_order": 0.18, "charge": -0.73, "hydrogen_bonds_accepted": 1, "angle_from_the_leaving_atom": 82}]}, {"point": "intermediate 1", "what": "an adduct", "molecules": "SiH₅NO₃F⁻ + H₂O", "free_energy_at_25_C_kJ_per_mol": {"ωB97M-V": -5.3, "PBE0-D3(BJ)": -0.9, "r²SCAN-D4": -8.4, "LC-ωPBE-D3(BJ)": 2.1, "CCSD(T)": -8.7, "ωB97M-V in C-PCM": 0.5}, "energy_without_thermal_terms_by_ωB97M-V_kJ_per_mol": -60.5, "centre": "Si2", "centre's_charge": 1.87, "centre's_neighbours": [{"atoms": "Si2–N5", "group": "NH₂, which leaves", "length_ang": 1.754, "bond_order": 0.71, "charge": -1.02, "hydrogen_bonds_accepted": 1}, {"atoms": "Si2–O1", "group": "OH", "length_ang": 1.697, "bond_order": 0.67, "charge": -0.94, "hydrogen_bonds_accepted": 0, "angle_from_the_leaving_atom": 120}, {"atoms": "Si2–O3", "group": "OH", "length_ang": 1.697, "bond_order": 0.68, "charge": -0.94, "hydrogen_bonds_accepted": 0, "angle_from_the_leaving_atom": 123}, {"atoms": "Si2–O4", "group": "OH", "length_ang": 1.743, "bond_order": 0.57, "charge": -0.98, "hydrogen_bonds_accepted": 0, "angle_from_the_leaving_atom": 90}, {"atoms": "Si2–F6", "group": "F", "length_ang": 1.783, "bond_order": 0.44, "charge": -0.69, "hydrogen_bonds_accepted": 0, "angle_from_the_leaving_atom": 88}]}, {"point": "saddle 2", "what": "Between the two ends of its descents, H12 moves from O7 to N5.", "unstable_mode_per_cm": "1048i", "that_mode_mostly_changes": ["N5–H12", "O7–H12"], "free_energy_at_25_C_kJ_per_mol": {"ωB97M-V": 15.3, "PBE0-D3(BJ)": 11.5, "r²SCAN-D4": 0.1, "LC-ωPBE-D3(BJ)": 19.6, "CCSD(T)": 13.4, "ωB97M-V in C-PCM": 19.3}, "energy_without_thermal_terms_by_ωB97M-V_kJ_per_mol": -35.7, "centre": "Si2", "centre's_charge": 1.88, "centre's_neighbours": [{"atoms": "Si2–N5", "group": "NH₂, which leaves", "length_ang": 1.885, "bond_order": 0.53, "charge": -0.91, "hydrogen_bonds_accepted": 1}, {"atoms": "Si2–O1", "group": "OH", "length_ang": 1.69, "bond_order": 0.68, "charge": -0.94, "hydrogen_bonds_accepted": 0, "angle_from_the_leaving_atom": 89}, {"atoms": "Si2–O3", "group": "OH", "length_ang": 1.677, "bond_order": 0.7, "charge": -0.96, "hydrogen_bonds_accepted": 0, "angle_from_the_leaving_atom": 94}, {"atoms": "Si2–O4", "group": "OH", "length_ang": 1.691, "bond_order": 0.68, "charge": -0.94, "hydrogen_bonds_accepted": 0, "angle_from_the_leaving_atom": 90}, {"atoms": "Si2–F6", "group": "F", "length_ang": 1.752, "bond_order": 0.47, "charge": -0.67, "hydrogen_bonds_accepted": 0, "angle_from_the_leaving_atom": 178}], "other_changing_bonds": [{"atoms": "N5–H12", "length_ang": 1.29, "bond_order": 0.45}, {"atoms": "O7–H12", "length_ang": 1.223, "bond_order": 0.42}]}, {"point": "intermediate 2", "what": "an adduct", "molecules": "SiH₆NO₃F + OH⁻", "free_energy_at_25_C_kJ_per_mol": {"ωB97M-V": 7.3, "PBE0-D3(BJ)": 7.5, "r²SCAN-D4": -3.3, "LC-ωPBE-D3(BJ)": 13.2, "CCSD(T)": 4.8, "ωB97M-V in C-PCM": 17.3}, "energy_without_thermal_terms_by_ωB97M-V_kJ_per_mol": -51.8, "centre": "Si2", "centre's_charge": 1.89, "centre's_neighbours": [{"atoms": "Si2–N5", "group": "NH₃, which leaves", "length_ang": 1.974, "bond_order": 0.42, "charge": -0.79, "hydrogen_bonds_accepted": 0}, {"atoms": "Si2–O1", "group": "OH", "length_ang": 1.682, "bond_order": 0.69, "charge": -0.94, "hydrogen_bonds_accepted": 0, "angle_from_the_leaving_atom": 86}, {"atoms": "Si2–O3", "group": "OH", "length_ang": 1.646, "bond_order": 0.77, "charge": -1.0, "hydrogen_bonds_accepted": 0, "angle_from_the_leaving_atom": 91}, {"atoms": "Si2–O4", "group": "OH", "length_ang": 1.682, "bond_order": 0.68, "charge": -0.94, "hydrogen_bonds_accepted": 0, "angle_from_the_leaving_atom": 86}, {"atoms": "Si2–F6", "group": "F", "length_ang": 1.724, "bond_order": 0.49, "charge": -0.66, "hydrogen_bonds_accepted": 0, "angle_from_the_leaving_atom": 176}]}, {"point": "saddle 3", "what": "Between the two ends of its descents, H14 moves from O3 to O7.", "unstable_mode_per_cm": "431i", "that_mode_mostly_changes": ["O7–H14", "O3–H14"], "free_energy_at_25_C_kJ_per_mol": {"ωB97M-V": 3.3, "PBE0-D3(BJ)": 2.5, "r²SCAN-D4": -9.6, "LC-ωPBE-D3(BJ)": 8.4, "CCSD(T)": 2.1, "ωB97M-V in C-PCM": 14.0}, "energy_without_thermal_terms_by_ωB97M-V_kJ_per_mol": -48.9, "note": "By ωB97M-V, with the thermal terms, it lies under a neighbouring minimum, and so is no barrier from that side.", "centre": "Si2", "centre's_charge": 1.88, "centre's_neighbours": [{"atoms": "Si2–N5", "group": "NH₃, which leaves", "length_ang": 1.996, "bond_order": 0.39, "charge": -0.78, "hydrogen_bonds_accepted": 0}, {"atoms": "Si2–O1", "group": "OH", "length_ang": 1.685, "bond_order": 0.68, "charge": -0.94, "hydrogen_bonds_accepted": 0, "angle_from_the_leaving_atom": 85}, {"atoms": "Si2–O3", "group": "OH", "length_ang": 1.63, "bond_order": 0.82, "charge": -1.04, "hydrogen_bonds_accepted": 0, "angle_from_the_leaving_atom": 91}, {"atoms": "Si2–O4", "group": "OH", "length_ang": 1.686, "bond_order": 0.68, "charge": -0.94, "hydrogen_bonds_accepted": 0, "angle_from_the_leaving_atom": 85}, {"atoms": "Si2–F6", "group": "F", "length_ang": 1.729, "bond_order": 0.49, "charge": -0.66, "hydrogen_bonds_accepted": 0, "angle_from_the_leaving_atom": 174}], "other_changing_bonds": [{"atoms": "O3–H14", "length_ang": 1.128, "bond_order": 0.51}, {"atoms": "O7–H14", "length_ang": 1.318, "bond_order": 0.35}]}, {"point": "intermediate 3", "what": "an adduct", "molecules": "SiH₅NO₃F⁻ + H₂O", "free_energy_at_25_C_kJ_per_mol": {"ωB97M-V": -3.2, "PBE0-D3(BJ)": 0.1, "r²SCAN-D4": -10.7, "LC-ωPBE-D3(BJ)": 3.9, "CCSD(T)": -5.2, "ωB97M-V in C-PCM": 11.6}, "energy_without_thermal_terms_by_ωB97M-V_kJ_per_mol": -59.6, "centre": "Si2", "centre's_charge": 1.85, "centre's_neighbours": [{"atoms": "Si2–N5", "group": "NH₃, which leaves", "length_ang": 2.036, "bond_order": 0.35, "charge": -0.77, "hydrogen_bonds_accepted": 0}, {"atoms": "Si2–O1", "group": "OH", "length_ang": 1.696, "bond_order": 0.66, "charge": -0.95, "hydrogen_bonds_accepted": 0, "angle_from_the_leaving_atom": 84}, {"atoms": "Si2–O3", "group": "O", "length_ang": 1.597, "bond_order": 0.97, "charge": -1.17, "hydrogen_bonds_accepted": 1, "angle_from_the_leaving_atom": 93}, {"atoms": "Si2–O4", "group": "OH", "length_ang": 1.696, "bond_order": 0.65, "charge": -0.95, "hydrogen_bonds_accepted": 0, "angle_from_the_leaving_atom": 84}, {"atoms": "Si2–F6", "group": "F", "length_ang": 1.75, "bond_order": 0.47, "charge": -0.67, "hydrogen_bonds_accepted": 0, "angle_from_the_leaving_atom": 169}]}, {"point": "saddle 4", "what": "Between the two ends of its descents, Si2–N5 breaks.", "unstable_mode_per_cm": "172i", "that_mode_mostly_changes": ["Si2–N5"], "free_energy_at_25_C_kJ_per_mol": {"ωB97M-V": -0.7, "PBE0-D3(BJ)": 4.7, "r²SCAN-D4": -6.7, "LC-ωPBE-D3(BJ)": 10.7, "CCSD(T)": -3.0, "ωB97M-V in C-PCM": 10.3}, "energy_without_thermal_terms_by_ωB97M-V_kJ_per_mol": -50.9, "centre": "Si2", "centre's_charge": 1.87, "centre's_neighbours": [{"atoms": "Si2–N5", "group": "NH₃, which leaves", "length_ang": 2.371, "bond_order": 0.22, "charge": -0.81, "hydrogen_bonds_accepted": 0}, {"atoms": "Si2–O1", "group": "OH", "length_ang": 1.682, "bond_order": 0.67, "charge": -0.94, "hydrogen_bonds_accepted": 0, "angle_from_the_leaving_atom": 79}, {"atoms": "Si2–O3", "group": "O", "length_ang": 1.583, "bond_order": 1.0, "charge": -1.16, "hydrogen_bonds_accepted": 1, "angle_from_the_leaving_atom": 87}, {"atoms": "Si2–O4", "group": "OH", "length_ang": 1.677, "bond_order": 0.68, "charge": -0.94, "hydrogen_bonds_accepted": 0, "angle_from_the_leaving_atom": 84}, {"atoms": "Si2–F6", "group": "F", "length_ang": 1.694, "bond_order": 0.51, "charge": -0.65, "hydrogen_bonds_accepted": 0, "angle_from_the_leaving_atom": 170}], "other_imaginary_modes_counted_as_real_per_cm": ["12i"]}, {"point": "the products' complex", "molecules": "SiH₂O₃F⁻ + NH₃ + H₂O", "free_energy_at_25_C_kJ_per_mol": {"ωB97M-V": -42.5, "PBE0-D3(BJ)": -44.5, "r²SCAN-D4": -53.3, "LC-ωPBE-D3(BJ)": -32.8, "CCSD(T)": -47.7, "ωB97M-V in C-PCM": -38.1}, "energy_without_thermal_terms_by_ωB97M-V_kJ_per_mol": -88.6, "centre": "Si2", "centre's_charge": 1.91, "centre's_neighbours": [{"atoms": "Si2–N5", "group": "NH₃, which leaves", "length_ang": 3.703, "bond_order": 0, "charge": -0.83, "hydrogen_bonds_accepted": 1}, {"atoms": "Si2–O1", "group": "O", "length_ang": 1.572, "bond_order": 1.05, "charge": -1.16, "hydrogen_bonds_accepted": 1}, {"atoms": "Si2–O3", "group": "OH", "length_ang": 1.662, "bond_order": 0.69, "charge": -0.94, "hydrogen_bonds_accepted": 0}, {"atoms": "Si2–O4", "group": "OH", "length_ang": 1.635, "bond_order": 0.75, "charge": -0.98, "hydrogen_bonds_accepted": 0}, {"atoms": "Si2–F6", "group": "F", "length_ang": 1.65, "bond_order": 0.56, "charge": -0.62, "hydrogen_bonds_accepted": 0}], "imaginary_modes_counted_as_real_per_cm": ["29i"]}], "barrier": {"at_25_C_kJ_per_mol": {"ωB97M-V": 24.7, "PBE0-D3(BJ)": 27.7, "r²SCAN-D4": 23.9, "LC-ωPBE-D3(BJ)": 25.1, "CCSD(T)": 23.3, "ωB97M-V in C-PCM": 31.6}, "range_over_the_methods_kJ_per_mol": 8.3, "that_range_as_percent_of_ωB97M-V's_barrier": 34, "by_ωB97M-V_it_runs": "from the reactants' complex to saddle 2", "its_parts_by_ωB97M-V_kJ_per_mol": {"energy_in_a_vacuum": 13.2, "the_continuum": 10.4, "zero_point_energy": -2.9, "thermal_enthalpy": -3.6, "minus_T_times_entropy": 7.6}, "the_same_rise_by_the_structures'_B3LYP-D4_kJ_per_mol": 45.5, "the_same_rise_in_repeats_kJ_per_mol": {"ωB97M-V/def2-QZVPPD": 26.8, "ωB97M-V by Psi4": 24.3}}, "rates": [{"celsius": 25, "barrier_by_ωB97M-V_kJ_per_mol": 24.7, "log10_of_the_rate_per_second_with_1_mol_per_L_of_etchant": {"ωB97M-V": 8.5, "PBE0-D3(BJ)": 7.9, "r²SCAN-D4": 8.6, "LC-ωPBE-D3(BJ)": 8.4, "CCSD(T)": 8.7, "ωB97M-V in C-PCM": 7.3}, "log10_of_the_dilute_rate_constant_from_the_separate_reactants_by_ωB97M-V_L_per_mol_s": "so high that the reactants' meeting would limit it"}, {"celsius": 80, "barrier_by_ωB97M-V_kJ_per_mol": 25.8, "log10_of_the_rate_per_second_with_1_mol_per_L_of_etchant": {"ωB97M-V": 9.1, "PBE0-D3(BJ)": 8.8, "r²SCAN-D4": 9.4, "LC-ωPBE-D3(BJ)": 8.6, "CCSD(T)": 9.3, "ωB97M-V in C-PCM": 8.0}}], "net_reaction": {"about": "That bond's reaction with the neutral reagent, between separate molecules in the continuum with no explicit water, each at 1 mol/L but for water, which is pure. Against eight measured equilibria, ωB97M-V's net reactions are 28 kJ/mol (109%) too favourable for the four in which HF replaces a borate's OH, and 6 (47%) off on average for the rest. Against the NBS tables (Wagman et al., J. Phys. Chem. Ref. Data 11, Suppl. 2, 1982), ωB97M-V in SMD hydrates a lone HF 14 kJ/mol (43%) too weakly, and a water 4 kJ/mol (16%) too strongly, which by itself makes the side with HF too high.", "smiles": "F + N[Si](O)(O)O >> N + O[Si](O)(O)F", "free_energy_at_25_C_kJ_per_mol": {"ωB97M-V": -78.5, "PBE0-D3(BJ)": -75.1, "r²SCAN-D4": -83.5, "LC-ωPBE-D3(BJ)": -74.2, "CCSD(T)": -80.0, "ωB97M-V in C-PCM": -81.8}, "energy_without_thermal_terms_by_ωB97M-V_kJ_per_mol": -76.3}, "other_saddles_or_held_points": {"about": "These are the structures' own B3LYP-D4 energies, with no thermal terms, above the reactants' complex. None is on the paths above.", "list": [{"between": ["the reactants' complex", "intermediate 3"], "is_a_saddle": true, "energy_kJ_per_mol": 48.2, "changing_bonds_ang": ["Si–F 2.35"]}]}, "starts_in_the_search": 11515, "series": ["Si–NH₂, with NH₂ or OH on the centre, in which what changes is the number of OH groups on the centre", "Si(OH)₃ bound to N, in which what changes is the group that leaves", "M(OH)₃–NH₂, in which what changes is the element M", "Si(OH)₃–NH₂ with each etchant"], "structures_ang": {"the separate cluster": ["N -0.417 1.092 0.897", "Si 0.075 -0.104 -0.197", "O 1.586 -0.743 -0.027", "O -1.065 -1.280 -0.042", "O 0.206 0.508 -1.717", "H -0.840 0.843 1.788", "H 0.068 1.985 0.951", "H 1.810 -1.150 0.822", "H -0.874 -2.156 -0.409", "H -0.549 1.004 -2.066"], "the reactants' complex": ["O 1.830 -0.591 -0.394", "Si 0.219 -0.463 -0.772", "O -0.548 -1.128 0.521", "O -0.247 1.080 -1.014", "N -0.055 -1.307 -2.225", "F -0.782 2.475 0.989", "O -0.671 0.554 2.640", "H 2.458 -0.216 -1.029", "H -0.577 -0.585 1.354", "H -0.468 1.664 -0.205", "H 0.334 -2.240 -2.346", "H -0.957 -1.233 -2.691", "H 0.167 0.614 3.123", "H -0.702 1.375 2.050"], "saddle 1": ["O -2.499 0.372 -0.659", "Si -0.953 -0.202 -0.349", "O -1.073 -0.551 1.278", "O -0.925 -1.571 -1.297", "N -0.061 1.153 -0.881", "F 1.151 -1.027 0.080", "O 2.898 0.527 1.156", "H -3.226 -0.221 -0.422", "H -0.238 -0.936 1.587", "H -0.070 -2.017 -1.181", "H -0.527 2.055 -0.950", "H 2.388 1.245 1.559", "H 0.926 1.245 -0.667", "H 2.210 -0.072 0.743"], "intermediate 1": ["O -0.304 -1.665 -0.275", "Si 0.607 -0.355 0.301", "O 2.128 -0.723 0.957", "O -0.164 -0.425 1.862", "N 0.027 1.284 0.071", "F 1.373 -0.240 -1.306", "O -2.433 1.104 -1.258", "H -0.075 -1.894 -1.187", "H 2.815 -0.775 0.277", "H -0.111 -1.299 2.272", "H 0.554 1.878 -0.565", "H -0.212 1.805 0.913", "H -1.555 1.145 -0.780", "H -2.651 0.160 -1.282"], "saddle 2": ["O 1.922 -0.656 -0.350", "Si 0.632 -0.176 0.631", "O 0.169 1.436 0.641", "O -0.166 -1.259 1.655", "N -0.555 -0.631 -0.761", "F 1.764 0.180 1.920", "O -1.420 1.561 -1.611", "H 2.781 -0.516 0.073", "H -0.456 1.670 -0.086", "H 0.207 -1.267 2.549", "H -0.106 -1.185 -1.493", "H -1.052 0.443 -1.275", "H -2.377 1.590 -1.467", "H -1.343 -1.190 -0.426"], "intermediate 2": ["O 1.971 -0.910 -0.178", "Si 0.693 -0.113 0.572", "O 0.345 1.453 0.204", "O -0.350 -0.982 1.566", "N -0.416 -0.751 -0.931", "F 1.695 0.333 1.902", "O -1.737 1.698 -1.230", "H 2.799 -0.847 0.320", "H -0.507 1.613 -0.379", "H -0.124 -0.913 2.504", "H 0.126 -0.821 -1.797", "H -1.169 -0.049 -1.107", "H -2.488 1.957 -0.676", "H -0.839 -1.669 -0.769"], "saddle 3": ["O 1.061 1.596 0.445", "Si -0.344 0.845 -0.107", "O -0.300 -0.081 -1.447", "O -1.710 0.890 0.880", "N 0.224 -0.698 1.024", "F -0.851 2.273 -0.940", "O 1.143 -2.052 -1.402", "H 1.172 2.489 0.090", "H 0.693 -0.427 1.892", "H -2.308 1.618 0.658", "H 0.858 -1.301 0.474", "H -0.574 -1.284 1.285", "H 0.603 -2.855 -1.411", "H 0.332 -1.014 -1.441"], "intermediate 3": ["O 1.958 -1.011 -0.115", "Si 0.725 -0.074 0.579", "O 0.453 1.425 0.101", "O -0.372 -0.894 1.580", "N -0.405 -0.854 -0.925", "F 1.747 0.284 1.954", "O -1.664 2.246 -1.097", "H 2.779 -0.961 0.394", "H -0.830 1.887 -0.613", "H -0.138 -0.813 2.515", "H -0.047 -0.563 -1.837", "H -1.372 -0.525 -0.871", "H -2.400 1.729 -0.740", "H -0.434 -1.877 -0.924"], "saddle 4": ["O -0.158 1.888 -0.305", "Si -1.050 0.462 -0.273", "O -0.585 -0.798 -1.111", "O -2.034 0.285 1.073", "N 0.695 -0.051 1.249", "F -2.327 1.074 -1.202", "O 1.831 -1.673 -1.321", "H -0.571 2.567 -0.859", "H 1.565 0.017 0.717", "H -1.603 -0.082 1.855", "H 0.792 0.571 2.055", "H 0.649 -1.007 1.607", "H 1.918 -1.939 -2.248", "H 0.877 -1.315 -1.238"], "the products' complex": ["O 1.398 0.012 0.946", "Si 1.531 -0.305 -0.588", "O 2.924 0.225 -1.323", "O 0.360 0.236 -1.593", "N -2.064 0.577 -0.475", "F 1.575 -1.938 -0.817", "O -0.817 -0.057 2.338", "H 0.034 -0.059 1.791", "H 3.745 0.085 -0.830", "H -0.569 0.369 -1.196", "H -2.790 -0.070 -0.792", "H -2.453 1.519 -0.552", "H -0.969 -0.985 2.569", "H -1.904 0.392 0.522"]}, "run_times": ["search by a learned potential (OrbMol-v2) plus a model of solvation (14 atoms): 1,084 s on 16 vCPUs (AMD EPYC).", "convergence of saddles, with the descents to their ends, by B3LYP-D4 in C-PCM water, in PySCF, 6 runs (14 atoms): 180 to 393 s each on 4 vCPUs (AMD EPYC, Intel Xeon).", "relaxation of the lowest candidates by B3LYP-D4 in C-PCM water, in PySCF, 11 runs (2 to 14 atoms): 12 to 231 s each on 4 vCPUs (AMD EPYC, Intel Xeon).", "vibrations by B3LYP-D4 in C-PCM water, in PySCF, 9 runs (14 atoms): 92 to 140 s each on 16 vCPUs (AMD EPYC, Intel Xeon).", "def2-TZVPD single points in PySCF, in four functionals in SMD water, and in ωB97M-V also in C-PCM and a vacuum, 17 runs (2 to 14 atoms): 11 to 548 s each on 4 vCPUs (AMD EPYC, Intel Xeon).", "search by a learned potential (OrbMol-v2) plus a model of solvation, 5 runs (2 to 10 atoms): 11 to 237 s each on 4 vCPUs (AMD EPYC).", "vibrations by B3LYP-D4 in C-PCM water, in PySCF, 5 runs (2 to 10 atoms): 7 to 106 s each on 4 vCPUs (AMD EPYC).", "ωB97M-V/def2-QZVPPD single point in SMD water, in PySCF, 11 runs (4 to 14 atoms): 14 to 227 s each on 4 vCPUs (AMD EPYC, Intel Xeon)."]}